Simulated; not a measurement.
{"step": "C2H4* → CH2CH* + H*", "face": "Ir(211)", "about": "Part of a network of reactions for the thermal atomic layer deposition of Ir on itself. The slab was cut from the crystal at rev-vdW-DF2's lattice (a = 3.859 Å), and is 8.5 Å thick, with its lowest 50% of atoms held. It has (111) terraces three atoms wide, between (100) steps. In rev-vdW-DF2's tests of this slab with Cl, CO and an adatom, a finer k-mesh than the energies' moved an energy of adsorption by up to 0.008 eV (0.4%), a wider cell (where the site was the same) by 0.009 eV (0.5%), and more held layers by 0.02 eV (1.2%), where the percentages are of those energies' mean size.", "method": "Plane-wave PAW DFT in our DFT code. rev-vdW-DF2 made the structures and vibrations, from starts that learned potentials proposed, and r²SCAN+rVV10, optB88-vdW and RPBE are single points on those structures. optB88-vdW is close kin to rev-vdW-DF2, so their agreement shows little, and RPBE has no dispersion, so it binds large fragments too weakly. A star marks what is adsorbed. Each fragment is alone in its cell on a clean face, where a film that grows is crowded and rough. Energies are electronic, with no zero-point energy unless they say so. The slab is Ir72, with its lowest 36 atoms held, in a cell of 1.09 nm² by 25 Å, with a dipole correction. Its k-mesh is 2×2 shifted for structures and 3×3 shifted for energies, which are extrapolated from a Gaussian smearing of 0.2 eV. Each energy had a search for lower electronic states. rev-vdW-DF2's also tested for a magnet, and the other methods have spin only where it found one. Wavenumbers are with the slab held still, so by the reduced mass the stretch of a bond to one of its atoms is too low, by up to about half where that atom is much the lighter. Reactants and products are each at their lowest found, and apart, from runs that aren't among those timed here. Free molecules and solids were relaxed in rev-vdW-DF2 too, in cells and meshes of their own, and each method has one cutoff for them and the slab. Atoms count as bonded within 1.22 times the sum of their covalent radii plus 0.1 Å, and hollows of different stacking aren't told apart.", "search": "The learned potential PET-MAD began 18 scans and 40 guesses with the bonds half made, and refined the lowest, which it also tried at 24 other places. Another learned potential climbed from 32 copies of the lowest tops. DFT tried 2 of the lowest paths, and a lower one may exist. Moves between sites and conformers are taken to be faster than the step. One calculator jumped between all these structures, which is the likely cause of any warning on its trajectory's energy.", "known_errors": ["Against 15 barriers of small molecules on Ru, Rh, Ir and NiAl, derived from measurements (three are those of functionals that match molecular beams, one of them RPBE), the mean absolute error was 0.41 eV (46% of the mean size) in rev-vdW-DF2, 0.50 (55%) in r²SCAN+rVV10, 0.35 (39%) in optB88-vdW and 0.16 (18%) in RPBE. On average rev-vdW-DF2 put the 7 from the gas 0.56 eV (77%) too low, the 5 splittings on the surface 0.29 eV (31%) too low and the 3 recombinations 0.28 eV (22%) too high. In rev-vdW-DF2, 29 differences between them of over 0.2 eV (0.87 on average) were 58% off, and 86% had the right sign. So rev-vdW-DF2 missed our pass mark (0.2 eV and 25%, with differences under 50% off and 85% right in sign). RPBE met it. Trends between faces are barely tested. No measured case had a halogen, a precursor or a large ligand, or was on Mo or a silicide.", "A random 162 steps were searched again on PET-MAD alone, about three times as hard and from another seed. In rev-vdW-DF2 its top was over 0.1 eV lower (about 14% of a typical barrier) in 24, and that much higher in 11. Only 10 of the lower ones were converged saddles that lead to the products, and those were at most 0.5 eV lower.", "As a test of the program alone, VASP made r²SCAN+rVV10 single points on the same structures for 1099 steps of smaller fragments without spin. Its barriers differed from our DFT code's by a mean 0.004 eV (0.6% of their mean size), and by at most 0.03."], "outcome": "The top is a saddle that was converged on DFT's forces, with a negative curvature along its mode. DFT relaxations from its two sides gave the structures before and after it. Those could stop at 0.05 eV/Å, so either may be a shelf and no true minimum.", "top_above_the_reactants_eV": {"rev-vdW-DF2": 0.27, "r²SCAN+rVV10": 0.19, "optB88-vdW": 0.34, "RPBE": 0.3, "range": "0.15 eV, 55% of their mean size (0.15 eV without RPBE)"}, "top_above_the_free_molecule_eV": {"rev-vdW-DF2": -1.74, "r²SCAN+rVV10": -2.07, "optB88-vdW": -1.6, "RPBE": -1.02, "range": "1.05 eV, 65% of their mean size (0.47 eV without RPBE)", "signs": "agree"}, "reaction_energy_eV": {"rev-vdW-DF2": -0.37, "r²SCAN+rVV10": -0.5, "optB88-vdW": -0.31, "RPBE": -0.34, "range": "0.19 eV, 50% of their mean size (0.19 eV without RPBE)", "signs": "agree"}, "rates": {"about": "By transition-state theory, at kT/h over the highest in free energy of the top and the two sides, with no tunnelling, diffusion or count of equivalent paths. Where two fragments meet, a constant is per site, and is to be multiplied by both coverages. The adsorbate's atoms vibrate harmonically on a rigid slab, with imaginary modes and those under 50 cm⁻¹ raised to that, which understates the entropy of what is loosely bound.", "°C": [200, 300, 400], "forward": {"rev-vdW-DF2_zero_point_change_to_the_top_eV": -0.11, "rev-vdW-DF2_prefactor_over_the_top_at_300_°C_per_s": "4.1e+12", "log10_rate_constant_per_s": {"rev-vdW-DF2": [10.9, 11.2, 11.5], "r²SCAN+rVV10": [11.7, 11.9, 12.0], "optB88-vdW": [10.1, 10.6, 10.9], "RPBE": [10.6, 11.0, 11.3], "range": [1.6, 1.3, 1.1], "range_without_RPBE": [1.6, 1.3, 1.1]}}, "backward": {"rev-vdW-DF2_zero_point_change_to_the_top_eV": 0.0, "rev-vdW-DF2_prefactor_over_the_top_at_300_°C_per_s": "7.3e+12", "log10_rate_constant_per_s": {"rev-vdW-DF2": [6.0, 7.3, 8.1], "r²SCAN+rVV10": [5.4, 6.8, 7.7], "optB88-vdW": [5.9, 7.1, 8.0], "RPBE": [6.0, 7.2, 8.1], "range": [0.6, 0.5, 0.4], "range_without_RPBE": [0.6, 0.5, 0.4]}}, "from_the_gas": {"about": "Of an ideal gas that is trapped at every collision, and then either leaves or takes this step, on 15 sites a nm².", "collisions_per_site_and_s_at_10_Pa": [15000.0, 14000.0, 13000.0], "log10_chance_per_collision": {"rev-vdW-DF2": [0.0, 0.0, 0.0], "r²SCAN+rVV10": [0.0, 0.0, 0.0], "optB88-vdW": [0.0, 0.0, 0.0], "RPBE": [0.0, 0.0, 0.0], "range": [0.0, 0.0, 0.0], "range_without_RPBE": [0.0, 0.0, 0.0]}}}, "in_rev-vdW-DF2": {"apart": {"C2H4*": "C to 1 Ir (×2)", "CH2CH*": "C to 2 Ir; C to 1 Ir", "H*": "H to 2 Ir"}, "along_the_path": {"before": {"eV_against_the_top_on_the_structures_mesh": -0.19, "parting_C4–H6_Å": 1.16, "bonded": "C to 1 Ir; C to 2 Ir; H to 1 Ir"}, "top": {"eV_against_the_top_on_the_structures_mesh": 0.0, "parting_C4–H6_Å": 1.53, "bonded": "C to 1 Ir; C to 2 Ir; H to 1 Ir"}, "after": {"eV_against_the_top_on_the_structures_mesh": -0.57, "parting_C4–H6_Å": 2.78, "bonded": "C to 1 Ir; C to 2 Ir; H to 2 Ir"}}, "at_the_top": {"bonds_to_the_slab_Å": {"C1–Ir(s)": [2.16], "C4–Ir(s)": [2.11, 2.15], "H6–Ir(s)": [1.66]}, "own_bonds_Å": {"C1–H2": 1.09, "C1–H3": 1.09, "C1–C4": 1.43, "C4–H5": 1.09}, "bader_charge_e": -0.13, "bader_charges_e": {"C1": -0.09, "H2": 0.06, "H3": 0.05, "C4": -0.24, "H5": 0.07, "H6": 0.01}, "work_function_eV": {"clean": 5.53, "with_it": 5.05}, "d_band_centre_of_the_bonded_atoms_when_clean_eV": -1.9, "largest_move_of_a_slab_atom_Å": 0.12, "wavenumbers_cm-1": "781i 106 229 304 418 499 550 736 885 931 971 1160 1207 1422 1925 3009 3038 3092", "structure_Å": "C1 0.00 0.00 1.96; H2 0.48 0.96 1.78; H3 0.45 -0.61 2.75; C4 -1.39 -0.18 1.68; H5 -1.98 -0.88 2.28; H6 -2.14 1.16 1.69; Ir(s) -0.23 -1.01 0.07; Ir(s) -2.42 0.77 0.10"}}, "notes": ["No barrier was sought between the gas and its adsorbed state."], "run_times": ["a search for a fragment's poses with the learned potential PET-MAD (78 atoms): 127 s on 16 vCPUs (AMD EPYC).", "a search for a step's saddles with the learned potential PET-MAD (78 atoms): 1,707 s on 16 vCPUs (Intel Xeon).", "rev-vdW-DF2 search for a saddle and its ends in our DFT code, with the learned potential PET-MAD choosing the steps (78 atoms): 1,599 s on 16 vCPUs (Intel Xeon).", "rev-vdW-DF2 relaxation of a slab in our DFT code (72 atoms): 37 s on 16 vCPUs (AMD EPYC).", "rev-vdW-DF2 single point on a slab in our DFT code, with a search for lower electronic states, 3 runs (72 to 78 atoms): 23 to 1,134 s each on 16 vCPUs (AMD EPYC, Intel Xeon).", "r²SCAN+rVV10 single point on a slab in our DFT code, with a search for lower electronic states, 2 runs (72 to 78 atoms): 120 to 179 s each on 16 vCPUs (AMD EPYC).", "optB88-vdW single point on a slab in our DFT code, with a search for lower electronic states, 2 runs (72 to 78 atoms): 48 to 62 s each on 16 vCPUs (AMD EPYC).", "RPBE single point on a slab in our DFT code, with a search for lower electronic states, 2 runs (72 to 78 atoms): 37 to 57 s each on 16 vCPUs (AMD EPYC).", "searches for saddles and their ends with a learned potential, and not DFT (78 atoms): 18 s on one shared H100.", "rev-vdW-DF2 force constants of an adsorbate by finite differences in our DFT code (78 atoms): 946 s on 16 vCPUs (Intel Xeon)."]}